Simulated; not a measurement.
{"formula": "MgRu2Ge", "space_group": "Cmcm", "property": "optical response and colour of a metal", "method": {"name": "r²SCAN", "program": "dft", "known_error": "In our tests on 21 metals, its reflectance near 633 nm missed the measured one by 4 percentage points in the median, but by 19 to 28 in copper, TiN and AuAl₂, and in an earlier test by 38 in VN."}, "notes": ["The spectrum is that of independent particles, without local fields or spin–orbit coupling. The free electrons' damping isn't calculated, but taken as 0.1 eV. The transitions between bands are smeared by 0.1 eV, and their lifetimes, which would smooth peaks and dips, are left out.", "A reflectance is a flat surface's at normal incidence, and the colour is that of its mirror reflection in daylight. They and ε are means over polarisations. The film is free-standing and has that mean ε, and the sunlight is AM1.5G. The sphere is far smaller than the wavelength, and a value for a range is a mean over photon energy.", "The lowest plasmon is taken as the first energy at which ε₁ rises through zero with an ε₂ under 2, or under 5 if that zero is sharp. The strongest peak of energy loss can lie far higher. Over 8 eV ε₁ often grazes zero, so the plasmon can be many eV wide, and another zero could have counted. Its energy hasn't been tested against measurement."], "values": {"unscreened_plasma_energy_of_free_electrons_eV": 4.73, "least_unscreened_plasma_energy_over_polarisations_eV": 2.8, "polarisation_of_plasmon_and_onset": "along c", "lowest_plasmon_eV": 21.17, "interband_onset_eV": null, "reflectance_percent": {"450 nm": 50, "550 nm": 57, "633 nm": 59, "650 nm": 60}, "permittivity_at_633_nm": {"ε1": -3.1, "ε2": 20}, "interband_ε2": {"0.5 eV": 45, "0.75 eV": 46, "1 eV": 25, "1.25 eV": 22, "1.5 eV": 25, "2 eV": 19, "3 eV": 9.8, "5 eV": 8.1}, "plasmonic_quality_−ε1/ε2_at_633_nm": 0.16, "colour_CIELAB": {"L*": 80, "a*": 0, "b*": 6, "C*": 6}, "sunlight_absorbed_by_an_opaque_piece_percent": 39, "daylight_through_a_10_nm_film_percent": 25, "width_of_hyperbolic_range_eV": 0.0, "absorption_of_a_small_sphere_in_water_um2_per_um3": {"400 to 700 nm": 19, "700 to 1350 nm": 4.2}, "mean_interband_ε2_from_800_to_2500_nm": 31}, "structure": {"cell": {"a": 3.011, "b": 10.665, "c": 7.353}, "sites": [["Mg", "4c", 0, 0.0258, 0.25], ["Ru", "8f", 0, 0.3644, 0.0225], ["Ge", "4c", 0, 0.7648, 0.25]], "relaxed_in": "r²SCAN", "starting_structure": "a calculated one from the Alexandria database"}, "ground_state": {"method": "r²SCAN", "program": "dft", "energy_above_hull_meV_per_atom": 111, "magnetic_order": "none"}, "notes_on_the_results": {"notes": ["The free electrons' plasma energy is 4.73 eV (4.6 along a, 2.8 along b and 6.2 along c). The plasmon is given for light polarised along c, where the crystal conducts best. That polarisation's ε₁ first rises through zero at 3.43 eV, but with an ε₂ of 8.5 that is too damped to count as a plasmon. The lowest zero that is sharp, or has little loss, is the plasmon at 21.17 eV.", "For light polarised along c, the ε₂ of the transitions between bands is already over 1 at 0.3 eV, the lowest energy that is looked at, so no onset is given. A clear window, in which it stays under 1 just above the plasmon, is looked for only where the plasmon lies under 5 eV.", "At 633 nm, by axis, ε is −6.1 + 20i along a, 4.5 + 26i along b and −7.9 + 12i along c. Depending on the polarisation, it reflects 60% along a, 55% along b and 62% along c, a contrast of 7 points.", "The absorption of a small sphere of it in water has no strong, clear peak between 0.5 and 5 eV, but rises to 48 μm² per μm³ by 5 eV. The sphere's plasmon needs ε₁ near −3.5 and a small ε₂.", "From 4.97 eV to 6.91 eV, ε₁ is negative for one polarisation and positive for another, and that is the widest of several such stretches. But to count as hyperbolic it has to be larger in size than ε₂ in both, and no such range is 0.05 eV wide. Within that stretch it comes nearest at 6.25 eV, where ε is 1.5 + 9.0i along a, −0.05 + 7.8i along b and −1.2 + 8.1i along c."]}, "run_times": {"this_property": ["r²SCAN single point with independent-particle optics (8 atoms, 480 k-points, 240-point k-mesh for the optics, 115 bands, k·p interpolation between the k-points): 3.1 min on 4 vCPUs (Intel Xeon)."]}}